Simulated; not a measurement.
{"formula": "CuMg2GaS4", "space_group": "I-42m", "property": "surface energy and band edges", "of": {"face": "(0 0 1)", "terminations": ["CuGa, with 2 S at 1.27 Å beneath it as cut", "2 S, with 2 Mg at 1.46 Å beneath it as cut"]}, "method": {"name": "r²SCAN on a slab", "program": "dft"}, "notes": ["The cut breaks 6.6 Cu–S (2.34 Å) and 6.6 Ga–S (2.30 Å) bonds per nm², for the two new faces together.", "The slab's two sides differ, so its energy and stress are their means, and any pair of numbers is in the order of the terminations.", "The slab is bare and stoichiometric. A learned potential (PET-OMat) chose its cut.", "The remaining notes are on the crystal's structure and ground state.", "r²SCAN puts Cu's and Ag's filled d levels too high, so such a compound's gap is typically 0.6 to 1.1 eV too narrow, and can close."], "caution": "Some of these results are doubtful; see the notes after them.", "structure": {"cell": {"a": 5.494, "c": 10.919}, "sites": [["Cu", "2a", 0, 0, 0], ["Mg", "4d", 0, 0.5, 0.25], ["Ga", "2b", 0, 0, 0.5], ["S", "8i", 0.2464, 0.2464, 0.384]], "relaxed_in": "r²SCAN", "starting_structure": "a calculated one, made by putting other elements into a structure from the Materials Project or the Crystallography Open Database and relaxing it with the learned potential PET-OMat", "slab": {"atoms": 64, "thickness_A": 21.8, "surface_cell": {"a": 7.77, "b": 7.77, "gamma": 90.0}}}, "values": {"mean_surface_energy_J_per_m2": null, "ionisation_energy_eV": null, "electron_affinity_eV": null}, "ground_state": {"method": "r²SCAN", "program": "dft", "energy_above_hull_meV_per_atom": 38, "magnetic_order": "none"}, "notes_on_the_results": {"notes": ["As cut, the slab has an electric field inside, from a polar cut or from charge that passes between its sides, and it wasn't relaxed. Another termination of this face needn't have one. Such a field tilts a slab's levels, and makes its energy depend on its thickness. So its figures are unreliable, and none is given as a value."], "on_the_method": {"known_error": "None applies, since it gives no value."}}, "run_times": {"this_property": ["The learned potential PET-OMat, first guess at the structure, which DFT may not use (8 atoms): 13 s on 4 vCPUs (AMD EPYC).", "The learned potential PET-OMat, screening and relaxations of candidate slabs, 3 runs (at most 128 atoms): from 50 s (1 face) to 5.3 min (13 faces) on 16 vCPUs, summing to 7.4 min.", "r²SCAN single point, 11 runs: from 8 s (40 atoms, 9 k-points, cell with vacuum) to 2.8 min (64 atoms, 49 k-points, cell with vacuum) on 16 vCPUs, summing to 8.0 min.", "r²SCAN single point, 9 runs: from 16 s (8 atoms, 80 k-points) to 92 s (32 atoms, 16 k-points, cell with vacuum) on 4 vCPUs (Intel Xeon), summing to 7.0 min.", "r²SCAN single point, 2 runs: 13 s (8 atoms, 63 k-points) and 32 s (24 atoms, 9 k-points, cell with vacuum) on 4 vCPUs (Intel Xeon).", "r²SCAN relaxation in a fixed cell (24 atoms, 9 k-points, cell with vacuum, 5 steps): 29 s on 4 vCPUs (Intel Xeon 6975P-C).", "r²SCAN relaxation in a fixed cell, 7 runs (cell with vacuum): from 13 s (48 atoms, 9 k-points, 4 steps) to 58 s (80 atoms, 6 k-points, 4 steps) on 16 vCPUs, summing to 3.5 min.", "r²SCAN single point with band energies, 4 runs (cell with vacuum): from 35 s (64 atoms, 9 k-points, bands at 16 k-points) to 3.3 min (80 atoms, 8 k-points, bands at 18 k-points) on 16 vCPUs, summing to 6.0 min.", "r²SCAN single point with band energies (8 atoms, 75 k-points, bands at 1 k-point): 8 s on 4 vCPUs (Intel Xeon).", "HSE06 single point with band energies (8 atoms, 75 k-points, bands at 2 k-points): 17 s on 16 vCPUs (AMD EPYC).", "HSE06 single point, 4 runs (cell with vacuum): from 41 s (24 atoms, 4 k-points) to 2.3 min (48 atoms, 4 k-points) on 16 vCPUs (Intel Xeon), summing to 5.8 min.", "Together these used 8.8 vCPU-hours.", "These runs were for 5 cuts of its faces together."]}}